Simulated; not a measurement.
{"formula": "Pd2Pt5Sn", "space_group": "Pbam", "property": "Bader charges", "method": {"name": "r²SCAN, with Bader's analysis of the density", "program": "our DFT code", "known_error": "In our tests on over 100 crystals, our DFT code's and VASP's mean charges of an element differed by 0.01 e in the median, and by about 0.3 e at most, in perchlorates, where our DFT code's match a calculation with all the electrons."}, "notes": ["Sites are numbered by element in the order of the structure's list, and are given only where an element's atoms differ by 0.05 e or more.", "A Bader charge is not an oxidation state: in a salt it's usually smaller, and in an alloy it also counts how the atoms share the space.", "Our own script averages the atoms' charges, and gives any maximum of the density on a bond between two like atoms of a non-metal or metalloid to those atoms.", "Electrons between the atoms, as in an electride, count as an atom's unless the density has a maximum there.", "The values leave out spin–orbit coupling."], "values": {"mean_charges_e": {"Pd": 0.01, "Pt": -0.24, "Sn": 1.17}, "charges_of_unlike_sites_e": {"Pt1": -0.29, "Pt2": -0.26, "Pt3": -0.19}, "mean_basin_volumes_Å3": {"Pd": 14.3, "Pt": 16.6, "Sn": 13.6}}, "structure": {"cell": {"a": 5.597, "b": 11.204, "c": 3.994}, "sites": [["Pd", "4g", 0.238, 0.3777, 0], ["Pt", "2b", 0, 0, 0.5], ["Pt", "4g", 0.2357, 0.128, 0], ["Pt", "4h", 0.0148, 0.7482, 0.5], ["Sn", "2d", 0, 0.5, 0.5]], "relaxed_in": "r²SCAN", "starting_structure": "a calculated one from the Alexandria database"}, "ground_state": {"method": "r²SCAN", "program": "our DFT code", "energy_above_hull_meV_per_atom": 15, "magnetic_order": "none"}, "run_times": {"this_property": ["Our DFT code, r²SCAN single point with Bader charges (16 atoms, 378 k-points): 46 s on 16 vCPUs (Intel Xeon)."]}}